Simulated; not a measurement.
{"defect": "interstitial O", "place": "1.4 Å from the electrode's outer plane at interface 2", "stack": "amorphous HfO₂ between W(110) electrodes with 6.2 more O per nm²", "series": ["Interstitial O, in a stack of amorphous HfO₂ between W(110) electrodes with 6.2 more O per nm², by its depth", "Interstitial O at the interface, for amorphous HfO₂ between electrodes, by the electrode", "Interstitials at interface 2, in a stack of amorphous HfO₂ between W(110) electrodes with 6.2 more O per nm², by the element"], "model": "The clean cell has 250 atoms and an area of 114 Å², with sides of 10.4 and 11.0 Å. It repeats the electrode and the oxide with no vacuum, so it's a shorted capacitor with two interfaces, whose outer planes of metal are 19.9 Å apart. The electrode is 5 atomic planes of bcc W(110). It has r²SCAN's lattice. The oxide has 7 O atoms beyond its formula for each interface. So thin a glass lies partly in layers along the electrodes. The learned potential PET-MAD melted the oxide and cooled it over 19 ps to its bulk's density, with springs that kept the electrode whole and the layers from mixing. r²SCAN took the lowest of 3 such stacks, tried 28 local disturbances on it (none of the last round lowered it by over 0.06 eV), and relaxed its atoms and period. It is one model, and a real interface has many structures. A barrier comes from a straight line through the oxide's inner potentials, extended towards the metal, though in a glass they can bend. ", "method": "Plane-wave PAW DFT, with waves that fade out about a cutoff of 510 eV and end at 561, a shifted 2×2×1 k-mesh and 0.2 eV of Gaussian smearing, extrapolated to none. The meta-GGA r²SCAN relaxed all the atoms. The screened hybrid HSE06, the meta-GGA LAK and the GGA PBEsol are single points on its structures. Each functional's last run had a search for lower electronic states, and a free spin unless a note says otherwise. A hybrid gives the oxide the widest gap of these, and is the least suited to the metal. The learned potential PET-MAD tried it in 14 voids of this region, and relaxed 26 more starts around the best. r²SCAN relaxed 5 of the resulting forms. Before r²SCAN's lowest form was chosen, another learned potential relaxed 64 distortions of the best so far, and r²SCAN relaxed 1 of the new forms that it gave. The lattice is the clean stack's. Every formation energy includes r²SCAN's step to a 4×4×1 mesh, which is −0.02 eV. The oxide's band edges are its bulk's in the same functional, lined up by the potential at its inner atoms. A glass's lie in the tails of its bands. The cell is neutral, so any charge on the defect comes from the electrodes, whose Fermi level sets it. Every value is for this cell's 8.8 × 10¹³ defects per cm², with no correction to a lone defect. Inside the oxide that density favours smaller charges, lowers a positive defect's levels and raises a negative one's. No value has vibrations or temperature.", "known_errors": "That failed our check, as it did no better between like cases than predicting no change. Against 8 measured barriers for electrons, in stacks with oxidised interfaces, HSE06 was 0.80 eV off on average (25% of their size), mostly too low. That failed our check, as it did no better between like cases than predicting no change. A defect's shift of the barrier had the measured sign in 9 of 9 cases in HSE06, as a median over sites, though 7 of those medians were under 0.1 eV. No formation energy or size of a shift was checked. Where this model's barriers differ from a real gate's, a defect inside the oxide can take another charge there, and its energy differs by about its charge times that. In r²SCAN, doubling the cell's area (at one k-point) lowered the formation energies of charged defects inside the oxide by 0.07 to 0.21 eV in HfO₂ (four cases, averaging 3.5% of their mean size) and by 0.4 to 0.5 eV in SiO₂ (three, 23%). It moved two in amorphous Al₂O₃ by −0.1 and +0.7 eV, the second of which had rebuilt the small cell's glass, and two at an interface by up to 0.06 eV. A harder search, from other random starts, agreed within 0.02 eV in 22 of 23 sampled cases, and lowered one O vacancy in a glass by 1.4 eV (23%). Both used only PET-MAD. Further starts from another learned potential lowered 5 of 50 cases by over 0.1 eV, by a median of 0.4 eV (19%) and up to 4.8, and the method says whether this case had those. No search annealed, so a lower form can still be missed, above all in a glass.", "conventions": "A formation energy exchanges atoms with O₂ molecules. Edges and peaks count from the Fermi level, and the near atoms' places from the defect, with z rising through the oxide from interface 1 to 2. The barrier runs from the Fermi level to the oxide's conduction edge. The bands' shift fades towards a far electrode because the two are shorted. The barrier's shift follows that of the bands back to the nearer interface, and a positive one raises the electrode's effective work function. A peak is one in the density of Kohn–Sham states on the oxide's atoms near the defect, between −5 and +2.8 eV, and isn't a charge transition level. An orbital of both spins that lay wholly on those atoms would count as two states.", "formation_energy_eV": {"HSE06": -3.99, "LAK": -4.27, "r²SCAN": -4.33, "PBEsol": -4.17}, "shift_of_that_barrier_eV": {"HSE06": 0.02, "LAK": 0.01, "r²SCAN": 0.02, "PBEsol": 0.0}, "agreement_of_the_functionals": {"formation_energy": "the same sign in all, with a spread of 0.34 eV, or 8% of its mean size", "shift_of_the_barrier": "within 0.02 eV of zero in all, with a spread of 0.02 eV"}, "relaxed_structure": {"r²SCAN": {"bonds_angstrom": {"O251": {"W9": 2.11, "W8": 2.18, "W13": 2.26, "Hf120": 2.41, "Hf128": 2.43}}, "largest_move_of_a_host_atom_angstrom": {"within 5 Å": 0.11, "beyond": 0.04}, "near_atoms_angstrom": {"O251": [0.0, 0.0, 0.0], "W9": [-1.05, 1.18, 1.4], "W8": [1.68, 0.4, 1.33], "W13": [-0.93, -1.5, 1.41], "Hf120": [1.35, -1.72], "Hf128": [0.3, -1.58, -1.81], "O154": [0.9, 0.8, -2.31], "O244": [-1.59, -0.68, -1.97], "O181": [0.06, -2.64, 0.01], "O108": [-2.43, 1.03, -0.16], "O85": [-0.33, 2.64, 0.03], "O230": [2.32, 2.02, -0.09], "O87": [2.31, -1.28, -1.68], "W12": [1.72, -2.26, 1.43], "O160": [-2.74, -1.82, 0.19], "Hf165": [3.01, 0.72, -1.66], "W28": [0.28, -0.46, 3.6]}}}, "other_minima_without_the_electronic_search": {"r²SCAN": [{"eV_higher": 0.18, "bonded_to": "two Hf and two W"}, {"eV_higher": 0.22, "bonded_to": "three W and one Hf"}, {"eV_higher": 0.26, "bonded_to": "two Hf and two W"}]}, "electrons": {"HSE06": {"oxide_edges_nearest_the_defect_in_the_clean_stack_eV": {"valence": -4.22}, "those_edges_as_the_layer_of_defects_shifts_them_eV": {"valence": -4.21, "conduction": 1.35}, "peaks_that_it_adds_in_that_gap": "none found", "bader_electrons_gained_by_the_electrode": -1.03, "bader_charges": {"O251": -1.3, "W9": 0.82, "W8": 0.44, "W13": 0.75, "Hf120": 2.73, "Hf128": 2.76}, "their_changes_from_the_clean_stack": {"W9": 0.37, "W8": 0.32, "W13": 0.21, "Hf120": 0.05, "Hf128": 0.05}, "spin_on_the_near_atoms_muB": 0.0, "shift_of_the_oxide's_bands_eV_by_distance_from_that_interface": {"4 Å": 0.01, "7 Å": 0.01, "10 Å": 0.01, "13 Å": 0.01, "16 Å": 0.0}}, "LAK": {"oxide_edges_nearest_the_defect_in_the_clean_stack_eV": {"valence": -3.56}, "those_edges_as_the_layer_of_defects_shifts_them_eV": {"valence": -3.56, "conduction": 1.03}, "peaks_that_it_adds_in_that_gap": "none found", "bader_electrons_gained_by_the_electrode": -1.06, "bader_charges": {"O251": -1.32, "W9": 0.83, "W8": 0.44, "W13": 0.75, "Hf120": 2.74, "Hf128": 2.76}, "their_changes_from_the_clean_stack": {"W9": 0.38, "W8": 0.32, "W13": 0.2, "Hf120": 0.05, "Hf128": 0.05}, "spin_on_the_near_atoms_muB": 0.0, "shift_of_the_oxide's_bands_eV_by_distance_from_that_interface": {"4 Å": 0.01, "7 Å": 0.01, "10 Å": 0.01, "13 Å": 0.01, "16 Å": 0.0}}, "r²SCAN": {"oxide_edges_nearest_the_defect_in_the_clean_stack_eV": {"valence": -3.45, "conduction": 1.0}, "those_edges_as_the_layer_of_defects_shifts_them_eV": {"valence": -3.44, "conduction": 1.0}, "peaks_that_it_adds_in_that_gap": "none found", "bader_electrons_gained_by_the_electrode": -1.01, "bader_charges": {"O251": -1.28, "W9": 0.81, "W8": 0.43, "W13": 0.74, "Hf120": 2.69, "Hf128": 2.71}, "their_changes_from_the_clean_stack": {"W9": 0.37, "W8": 0.31, "W13": 0.21, "Hf120": 0.05, "Hf128": 0.06}, "spin_on_the_near_atoms_muB": 0.0, "shift_of_the_oxide's_bands_eV_by_distance_from_that_interface": {"4 Å": 0.01, "7 Å": 0.01, "10 Å": 0.01, "13 Å": 0.01, "16 Å": 0.0}}, "PBEsol": {"oxide_edges_nearest_the_defect_in_the_clean_stack_eV": {"valence": -3.1}, "those_edges_as_the_layer_of_defects_shifts_them_eV": {"valence": -3.1}, "peaks_that_it_adds_in_that_gap": "none found", "bader_electrons_gained_by_the_electrode": -0.94, "bader_charges": {"O251": -1.22, "W8": 0.42, "W13": 0.73, "Hf120": 2.57, "Hf128": 2.59}, "their_changes_from_the_clean_stack": {"W9": 0.35, "W8": 0.3, "W13": 0.21, "Hf120": 0.05, "Hf128": 0.06}, "spin_on_the_near_atoms_muB": 0.0, "shift_of_the_oxide's_bands_eV_by_distance_from_that_interface": {"4 Å": 0.0, "7 Å": 0.0, "10 Å": 0.0, "13 Å": 0.0, "16 Å": 0.0}}}, "run_times": ["survey of an interstitial's places with the learned potential PET-MAD (251 atoms): 124 s on 16 vCPUs (AMD EPYC).", "search of the defect's forms with the learned potential PET-MAD (251 atoms): 262 s on 16 vCPUs (AMD EPYC).", "relaxation with r²SCAN, 7 runs (250 to 251 atoms): 175 to 1,447 s each on 16 vCPUs (AMD EPYC, Intel Xeon).", "single point with r²SCAN, 4 runs (250 to 251 atoms): 323 to 1,170 s each on 32 vCPUs (AMD EPYC).", "relaxations with a learned potential, and not DFT (251 atoms): 16 s on one shared H100.", "single point with HSE06 (250 atoms): 222 s on one H100.", "single point with HSE06 (251 atoms): 238 s on one H200.", "single point with LAK, 2 runs (250 to 251 atoms): 974 to 1,384 s each on 32 vCPUs (AMD EPYC).", "single point with PBEsol, 2 runs (250 to 251 atoms): 487 to 634 s each on 32 vCPUs (AMD EPYC)."]}